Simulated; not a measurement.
{"formula": "BAs", "crystal": "BAs", "space_group": "F-43m", "property": "how much a point defect lowers the lattice thermal conductivity", "of": {"defect": "F between the atoms", "charge": 1, "unpaired_electrons": 0, "masses_amu": {"F": 19.0}, "1e20_per_cm3_as_percent_of_the_atoms": 0.14}, "series": ["Defects between the atoms in BAs, at a charge of +1, as scatterers of heat", "F between the atoms in BAs, at each charge, as a scatterer of heat", "F between the atoms in different crystals, at a charge of +1, as a scatterer of heat"], "method": {"programs": "VASP 6.6.1 for the forces, phono3py 4.13 for three-phonon scattering and the Boltzmann equation, FourPhonon 1.3 for four-phonon scattering, and our own scripts for the sum over the three lowest branches, isotope scattering (by Tamura's formula), relaxations, force constants and T-matrix", "steps": ["The defect's spin and starting structure were taken from a separate search of ours in VASP, among several structures. By that search's energies in r²SCAN, set against HSE06's band edges, this is its stable charge for Fermi levels from 0 to 0.8 eV above the valence-band top, in a gap of 1.83 eV.", "It was relaxed in r²SCAN in supercells of 64 and 216 sites, and from r²SCAN's structure in HSE06 and in PBEsol in 64, each at that method's own lattice constants, in a uniform background charge. Since one k-point can distort a defect in the small supercell, r²SCAN relaxed it there with 4 symmetric ones, and the force that one alone then leaves was taken out of the other two methods' relaxations. Its distances and stretching constants are given for the large supercell in r²SCAN, and for the small one in the other two.", "In each of those, force constants were calculated for the guest and its first neighbours, and for any far-moved or spin-bearing atoms and their neighbours, by moves of ±0.02 Å, with symmetry used for equivalent atoms. HSE06 and PBEsol take the change from the small supercell to the large one from r²SCAN. Further out, to about 9 Å, the change in the force constants comes from the defect's strain and the pure crystal's third-order constants.", "Each phonon's rate of scattering is the T-matrix's, which holds to all orders for one defect in an endless crystal (after Mingo and others, 2010). It's averaged over the defect's orientations, multiplied by the concentration, and added to the phonon's other rates. A rate that is given for a frequency is a weighted mean over the phonons within about 12% of it, each scaled to it as the fourth power (or within about 20% and as the square, for the pure crystal's). So near a sharp resonance it can be far from the rate at that very frequency. Mass and bonds interfere, so their separate parts don't add up to the whole. A resonance here is a frequency at which one scattering channel's phase shift rises through an odd multiple of π/2, where that channel scatters as strongly as it can. It may be sharp or very broad, and is counted only if the shift goes on by at least 0.1π before it falls back. The shifts are found with the crystal's spectrum smoothed over about 0.2% of its highest frequency, so a resonance that needs a sharper feature of that spectrum, such as a flat band's edge, isn't counted. In 200 tests on coarser grids of frequencies and wavevectors, 96% gave the same result within 3%. In the others the lowest resonance moved by up to 60%, or was found on only one grid.", "The pure crystal was relaxed in each method, at 0 K and with no thermal expansion. HSE06's was relaxed in r²SCAN with the hybrid's change in the forces and stress added, as found in a supercell of 64 atoms.", "Its harmonic force constants come from moving each atom by ±0.02 Å, in r²SCAN in a supercell of 216 atoms. HSE06's and PBEsol's are those, plus the method's own difference from r²SCAN in 64 atoms. Each supercell has one k-point, away from Γ, and a cutoff of 420 eV. The dipoles' long-range part has VASP's Born charges in PBEsol, and the electronic permittivity in r²SCAN from our DFT code.", "Its third- and fourth-order constants were fitted to the forces in small, randomly shaken supercells, in r²SCAN and in PBEsol. HSE06 has no fit of its own. It takes r²SCAN's, with the third order multiplied by 1.04, the ratio of the two methods' cubic forces in one shaken supercell.", "The conductivity is the lattice's alone, with three-phonon, four-phonon and natural isotope scattering, and is a mean over directions unless one is named. Relaxation times were summed over a mesh of 29,791 wavevectors, except in the three lowest branches, which our own script summed over 6,000 distinct ones that crowd towards Γ. There the three- and four-phonon rates are interpolated, with the three-phonon ones near Γ calculated on meshes two and four times as fine. For longer waves than were calculated, both are taken to fall as the square of the frequency. What the full solution of the Boltzmann equation adds to the relaxation times' result was taken from a mesh of 9,261 wavevectors, and the tunnelling between branches was added."], "known_error": "This method missed our pass mark against measurements at 300 K. For 11 impurities that give few free carriers, r²SCAN's added thermal resistivity is typically off by a factor of 1.6, either way, where the mark was 1.5. The worst three are off by 2.5 to 3, and the conductivity itself typically by 22%. Of 21 pairs of their samples that differ clearly, 15 are in the right order. A twelfth impurity gave no result. No interstitial is in that check. It's much worse for dopants that give free carriers. For five in Si, 3C-SiC and GaN, the measured added resistivity is typically four times r²SCAN's, and can be far more, probably because the carriers' own scattering is left out. So these values aren't those of a crystal with that many free carriers. The change in the force constants is cut off beyond the nearest atoms, in every method alike. Against r²SCAN's own forces for a frozen sound wave, on ten dopants, that put the bonds' part of the scattering off by about 10% in the middle of the acoustic band, and by a typical factor of 1.5 (2.7 at worst) at the lowest frequencies tested, either way. Against published calculations of 12 defects, r²SCAN's added resistivity is within 40% for nine. For three shallow dopants it's about two to four times smaller than theirs, which we haven't explained."}, "results": {"r²SCAN": {"mean_conductivity_at_300_K_without_free_carriers_W_per_m_K": {"pure": 1450, "1e17 per cm³": 1420, "1e18 per cm³": 1250, "1e19 per cm³": 633, "1e20 per cm³": 171, "1e21 per cm³": 55.3}, "defects_per_cm3_that_lower_it_by": {"a tenth": 7.1e+17, "half": 7.5e+18}, "with_1e20_defects_per_cm3": {"fall_at_300_K_percent": 88, "added_thermal_resistivity_at_300_K_m_K_per_kW": 5.1, "conductivity_at_300_K_with_part_of_the_scattering_W_per_m_K": {"the change of the bonds alone, as if the guest had no mass": 171}, "other_conductivities_W_per_m_K": {"at 200 K": {"pure": 2620, "with_defects": 230}, "at 400 K": {"pure": 882, "with_defects": 145}, "at 600 K": {"pure": 435, "with_defects": 116}, "with boundaries that limit free paths to 20 nm, at 300 K": {"pure": 24.7, "with_defects": 19.3}, "with boundaries that limit free paths to 100 nm, at 300 K": {"pure": 111, "with_defects": 53.4}, "with boundaries that limit free paths to 1000 nm, at 300 K": {"pure": 617, "with_defects": 111}}, "below_which_half_of_the_heat_is_carried_by_relaxation_times_at_300_K": {"frequency_THz": {"pure": 5.7}, "free_path_nm": {"pure": 870}}, "mean_scattering_rates_of_phonons_at_300_K_per_ns": {"1.5 THz": {"by_the_defects": 0.12, "by_their_bonds_alone": 0.87, "in_the_pure_crystal": 3.8}, "2 THz": {"by_the_defects": 0.43, "by_their_bonds_alone": 1.2, "in_the_pure_crystal": 7.9}, "3 THz": {"by_the_defects": 6.2, "by_their_bonds_alone": 5.5, "in_the_pure_crystal": 8.1}, "4 THz": {"by_the_defects": 55, "by_their_bonds_alone": 45, "in_the_pure_crystal": 4.7}, "6 THz": {"by_the_defects": 49, "by_their_bonds_alone": 45, "in_the_pure_crystal": 3.8}, "8 THz": {"by_the_defects": 41, "by_their_bonds_alone": 40, "in_the_pure_crystal": 9.2}}}, "lowest_resonance": {"frequency_THz": 0.57}, "the_guest's_neighbours": [{"to": "1 B", "distance_Å": 1.46, "stretching_constant_eV_per_Å2": 12.4}, {"to": "1 As", "distance_Å": 1.86, "stretching_constant_eV_per_Å2": 7.7}, {"to": "1 As", "distance_Å": 2.44, "stretching_constant_eV_per_Å2": 5.3}, {"to": "1 B", "distance_Å": 2.65, "stretching_constant_eV_per_Å2": 2.7}, {"to": "1 B", "distance_Å": 2.72, "stretching_constant_eV_per_Å2": 2.4}], "principal_stiffnesses_against_moving_that_atom_alone_eV_per_Å2": {"F": [1.2, 6.0, 30.4]}}, "HSE06": {"no_result": "In r²SCAN, its distortion in the large supercell is much like that in the small one, but turned or mirrored. So the force constants that HSE06 takes from r²SCAN don't fit its own, and no values are given."}, "PBEsol": {"no_result": "In r²SCAN, its distortion in the large supercell is much like that in the small one, but turned or mirrored. So the force constants that PBEsol takes from r²SCAN don't fit its own, and no values are given."}}, "agreement": "Fewer than two methods gave a result, so there's nothing to compare.", "structure": {"host": {"cell_in_Å": {"r²SCAN": {"a": 4.787}, "HSE06": {"a": 4.768}, "PBEsol": {"a": 4.778}}, "sites_in_r²SCAN": [["B", "4a", 0.0, 0.0, 0.0], ["As", "4c", 0.25, 0.25, 0.25]], "starting_structure": "a measured one from the Crystallography Open Database"}, "the_guest's_place_in_r²SCAN_as_fractions_of_the_cell": [0.693, 0.082, 0.563], "nearby_atoms_in_r²SCAN_in_Å_from_the_guest_with_x_along_a_and_y_in_the_plane_of_a_and_b": [["F", 0.0, 0.0, 0.0], ["B", -1.15, -0.68, -0.59], ["As", 0.61, 1.19, 1.29], ["As", 0.21, -1.77, -1.67], ["B", 1.57, 2.12, -0.24], ["B", 1.55, -0.34, 2.21], ["As", -2.2, 0.78, -1.57], ["As", -2.18, -1.65, 0.88], ["B", 1.43, -0.41, -2.69], ["As", 2.64, 0.8, -1.46], ["B", -0.96, 2.06, 2.16], ["B", 1.43, -2.79, -0.32], ["As", 2.64, -1.56, 0.89], ["B", -0.92, 1.98, -2.68], ["As", 0.27, 3.2, -1.47], ["B", -0.92, -2.78, 2.08], ["As", 0.27, -1.57, 3.3]]}, "notes": {"on all the methods": ["These values are for this defect alone, spread at random, with no clusters or precipitates. The higher concentrations may be far more than the crystal can dissolve.", "A charged defect comes with free carriers or with other defects that balance its charge, and their own scattering is left out, as is any heat that carriers conduct. For a shallow dopant, the free carriers can scatter more than the dopant does.", "Spin–orbit coupling is left out.", "In r²SCAN, the added resistivity at 1e20 per cm³ changes by 3.5% without the finest mesh of wavevectors, by relaxation times.", "In the small supercell, one k-point leaves a force of up to 0.22 eV/Å in r²SCAN on the structure that was relaxed with several. So the defect feels its periodic images strongly there, and the other methods' differences from r²SCAN are less sure.", "In the small supercell, r²SCAN's relaxation had first stopped on a saddle point, as its force constants showed. Pushed off that and relaxed again, it ended 0.002 eV lower, and that is the structure used.", "The pure crystal's own force constants and scattering rates were calculated once beforehand, in 80 core-hours, which the runs below leave out.", "VASP prints its BRMIX warning once in a charged cell's first, rough run, since that starts from neutral atoms' density. That one is harmless."], "on r²SCAN": ["The guest is held so loosely that it would move by 0.86 Å (root mean square) along its softest direction at 300 K, against 0.06 Å in the pure crystal. Harmonic force constants describe that poorly, so these values are rough.", "In the large supercell it relaxed to roughly a turned or mirrored copy of its structure in the small one, with an atom 0.67 Å away from its place there. So only the large supercell's force constants are used."]}, "run_times": ["r²SCAN relaxation in VASP, 7 runs (65 to 217 atoms): 50 to 1,612 s each on 32 vCPUs (AMD EPYC).", "r²SCAN relaxation in VASP, 3 runs (65 atoms): 37 to 62 s each on 16 vCPUs (AMD EPYC, Intel Xeon).", "r²SCAN force constants in VASP, 2 runs (65 atoms): 2,362 to 2,405 s each on 16 vCPUs (AMD EPYC).", "the change in the force constants, and the supercell's stability, 5 runs: 1 to 2 s each on 4 vCPUs (AMD EPYC, Intel Xeon).", "r²SCAN force constants in VASP, 5 runs (217 atoms): 964 to 1,826 s each on 32 vCPUs (AMD EPYC).", "the T-matrix, and the Boltzmann equation in phono3py: 390 s on 16 vCPUs (AMD EPYC).", "the scattering's phase shifts, for any resonances: 81 s on 16 vCPUs (AMD EPYC).", "HSE06 relaxation in VASP, 3 runs (65 atoms): 144 to 1,462 s each on 16 vCPUs (AMD EPYC, Intel Xeon).", "HSE06 force constants in VASP, 2 runs (65 atoms): 870 to 2,081 s each on 16 vCPUs (Intel Xeon).", "PBEsol relaxation in VASP (65 atoms): 93 s on 16 vCPUs (AMD EPYC).", "PBEsol force constants in VASP (65 atoms): 411 s on 16 vCPUs (AMD EPYC)."]}